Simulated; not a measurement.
{"formula": "CsCl", "space_group": "Pm-3m", "property": "sound speeds, the Debye temperature, and rough estimates of the thermal conductivity", "method": {"name": "Christoffel's equation for sound, starting from the crystal as relaxed in revTPSS", "program": "VASP 6.6.1", "run_in": "revTPSS", "by_quantity": ["Debye temperature, longitudinal speed of sound, transverse speed of sound: revTPSS, from the elastic constants"], "in_general": "The elastic constants, from strained cells in the ground state's own method, give the speeds and the Debye temperature. Cahill's model gives the conductivity of a glass, and Slack's formula a rough one for the crystal, with no scattering calculated and the anharmonicity guessed from Poisson's ratio. In our test on 51 measured crystals, with r²SCAN's elastic constants, Slack's was typically off by a factor of 2.6, either way. The ground state's own program gives the stresses. Our own scripts fit the elastic constants to them, and apply the published formulas."}, "structure": {"cell": {"a": 4.149}, "sites": [["Cs", "1a", 0, 0, 0], ["Cl", "1b", 0.5, 0.5, 0.5]], "relaxed_in": "revTPSS", "starting_structure": "a measured one from the Crystallography Open Database"}, "values": {"longitudinal_sound_speed_of_a_polycrystal_in_km/s": 2.67, "shear_sound_speed_of_a_polycrystal_in_km/s": 1.57, "Debye_mean_of_the_sound_speeds_in_km/s": 1.73, "highest_sound_speed_in_any_direction_in_km/s": 2.93, "lowest_sound_speed_in_any_direction_in_km/s": 1.39, "acoustic_impedance_of_a_polycrystal_in_MRayl": 10.5, "Debye_temperature_from_the_elastic_constants_in_K": 156, "least_lattice_thermal_conductivity_at_300_K_by_Cahill's_model_in_W/(m_K)": 0.29, "lattice_thermal_conductivity_at_300_K_by_Slack's_formula_in_W/(m_K)": 3.5}, "notes_on_the_results": {"notes": ["Sound, from the elastic constants by VASP's revTPSS: in a polycrystal 2.67 km/s lengthwise and 1.57 in shear, from a bulk modulus of 15.1 GPa, a shear modulus of 9.7 GPa and a density of 3.91 g/cm³. Its acoustic impedance is 10.5 MRayl.", "The three waves' speeds in km/s are 2.93, 1.39 and 1.39 along a. Over all directions they range from 1.39 to 2.93.", "Debye temperature: 156 K, from a mean speed of 1.73 km/s, which is over the single crystal's directions and weights the slowest waves most.", "Cahill's model gives 0.29 W/(m K) at 300 K for the conductivity that its lattice would have as a glass, which is roughly the least that it could have.", "Slack's formula gives 3.5 W/(m K) at 300 K, for 2 atoms in the primitive cell and a Grüneisen parameter of 1.43, which is only guessed from Poisson's ratio, 0.24. No scattering of phonons was calculated."]}, "run_times": {"this_calculation": ["The learned potential PET-OMat, finite-difference Hessian to precondition DFT's relaxation, 2 runs (2 atoms): 1 s each on 4 vCPUs (AMD EPYC).", "VASP, revTPSS relaxation in a fixed cell for the elastic constants, 2 runs (2 atoms, 256 k-points, 1 step): 27 to 40 s each on 4 vCPUs (AMD EPYC).", "Together these used 4.6 vCPU-minutes."]}}